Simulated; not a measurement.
{"formula": "YAlTe2", "space_group": "Pm", "property": "Bader charges", "method": {"name": "r²SCAN+rVV10, with Bader's analysis of the density", "program": "our DFT code", "known_error": "In our tests on over 100 crystals, our DFT code's and VASP's mean charges of an element differed by 0.01 e in the median, and by about 0.3 e at most, in perchlorates, where our DFT code's match a calculation with all the electrons."}, "notes": ["Sites are numbered by element in the order of the structure's list, and are given only where an element's atoms differ by 0.05 e or more.", "A Bader charge is not an oxidation state: in a salt it's usually smaller, and in an alloy it also counts how the atoms share the space.", "Our own script averages the atoms' charges, and gives any maximum of the density on a bond between two like atoms of a non-metal or metalloid to those atoms.", "The values leave out spin–orbit coupling."], "caution": "The crystal's structure or ground state is in some doubt; see the notes after the results.", "structure": {"cell": {"a": 4.261, "b": 4.252, "c": 6.21, "beta": 109.81}, "sites": [["Y", "1a", 0, 0, 0], ["Al", "1b", 0.2663, 0.5, 0.384], ["Te", "1a", 0.715, 0, 0.4076], ["Te", "1b", 0.4199, 0.5, 0.8376]], "relaxed_in": "r²SCAN+rVV10", "starting_structure": "a calculated one from the Alexandria database"}, "values": {"mean_charges_e": {"Y": 1.71, "Al": 0.86, "Te": -1.28}, "charges_of_unlike_sites_e": {"Te1": -1.25, "Te2": -1.32}, "mean_basin_volumes_Å3": {"Y": 16.4, "Al": 15.2, "Te": 37.1}}, "ground_state": {"method": "r²SCAN+rVV10", "program": "our DFT code", "energy_above_hull_meV_per_atom": 85, "magnetic_order": "none"}, "notes_on_the_results": {"notes": ["The remaining notes are on the crystal's structure and ground state.", "In r²SCAN+rVV10, a gap as narrow as this crystal's is often half the real one, or less."]}, "run_times": {"this_property": ["Our DFT code, r²SCAN+rVV10 single point with Bader charges (4 atoms, 350 k-points): 19 s on 4 vCPUs (AMD EPYC)."]}}